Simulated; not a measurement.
{"formula": "TaCoAu2", "space_group": "P4mm", "property": "Mössbauer parameters", "of": {"nucleus": "197Au"}, "method": {"name": "r²SCAN", "program": "dft", "known_error": "Those of linear gold(I) were 11 to 38% too small, and those of square-planar gold(III) up to 1.9 mm/s off, most of all where the measured one is near zero. These runs use the DFT code's usual PAW data, as the ground state did."}, "notes": ["The hyperfine field rests on the calculated magnetic order, leaves out its orbital and dipolar parts, which can be as large, and isn't given as a value. It has hardly been tested at this nucleus, and may be several times off.", "Spin–orbit coupling is left out, which can move the gradients at and beside Ta and Au. In our tests it moved some heavy elements' by next to nothing, and Bi's in Bi₂Se₃ by over half.", "The gradients are those of the magnetic state, whose order, uneven filling of the orbitals or slight distortion can give a site a gradient or an asymmetry that the structure's symmetry forbids.", "The line was fitted to shifts from −1.47 to +2.45 mm/s, so one outside that range may be further off.", "The remaining notes are on the crystal's structure and ground state.", "r²SCAN puts the magnetic metals Cr, Fe and Co too low in energy beside many of their compounds, so one that has been made can seem unstable, most of all where that element is among its competing phases.", "r²SCAN can give a metal moments that are too large, or that the real one lacks, and can choose the wrong order."], "structure": {"cell": {"a": 3.215, "c": 6.188}, "sites": [["Ta", "1a", 0, 0, 0], ["Co", "1b", 0.5, 0.5, 0.2128], ["Au", "1a", 0, 0, 0.4545], ["Au", "1b", 0.5, 0.5, 0.7328]], "relaxed_in": "r²SCAN", "starting_structure": "a calculated one from the Alexandria database"}, "values": {"sites": {"Au1": {"isomer_shift_mm_per_s": null, "quadrupole_splitting_mm_per_s": -0.73, "Vzz_1e21_V_per_m2": -6.92, "asymmetry": 0, "Vzz_axis": "along c (towards a neighbouring Ta)", "contact_hyperfine_field_T": null}, "Au2": {"isomer_shift_mm_per_s": null, "quadrupole_splitting_mm_per_s": -0.8, "Vzz_1e21_V_per_m2": -7.57, "asymmetry": 0, "Vzz_axis": "along c (towards a neighbouring Co)", "contact_hyperfine_field_T": null}}}, "ground_state": {"method": "r²SCAN", "program": "dft", "energy_above_hull_meV_per_atom": 89, "magnetic_order": "antiferromagnetic"}, "notes_on_the_results": {"notes": ["The parameters are for atoms at rest. Velocities are for the γ ray of 77.3 keV. The splitting has the sign of eQVzz, for the ground level's tabulated quadrupole moment Q of +547 mb (Stone, IAEA, INDC(NDS)-0833, 2021). A site's number counts its element's sites in the structure's order.", "At Au1 the isomer shift comes out as +1.74 mm/s.", "At Au1 the calculation gives a contact hyperfine field of zero.", "At Au2 the isomer shift comes out as +3.35 mm/s.", "At Au2 the calculation gives a contact hyperfine field of size 44.6 T.", "By Löwdin's projections in the DFT code, Au1's d orbitals hold 9.69 electrons, and dxy + dx²−y² − (dxz + dyz)/2 − dz² is +0.09, with z along the axis of Vzz; Au2's d orbitals hold 9.57 electrons, and dxy + dx²−y² − (dxz + dyz)/2 − dz² is +0.01, with z along the axis of Vzz. These counts move charge from anions to cations, so they compare only between sites with like neighbours, and to about 0.03 electron. A positive imbalance makes Vzz more positive, but uneven p orbitals, which aren't counted, often outweigh it.", "The isomer shift is against a source in Pt, from the density at the nucleus by a straight line that is fitted to the measured shifts of 12 sites. It misses those by nearly a fifth of their range, so the shift isn't given as a value."]}, "run_times": {"this_property": ["r²SCAN single point with electric field gradients (8 atoms, 2,916 k-points, spin-polarised): 85 s on 16 vCPUs (Intel Xeon).", "r²SCAN single point with electric field gradients on a coarser k-mesh as a check (8 atoms, 1,372 k-points, spin-polarised): 4.4 min on 4 vCPUs (Intel Xeon).", "r²SCAN single point (8 atoms, 720 k-points, spin-polarised): 2.0 min on 4 vCPUs (Intel Xeon).", "Together these used 48 vCPU-minutes."]}}